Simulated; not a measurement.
{"formula": "HfZr4N5", "space_group": "I4/m", "property": "electric field gradients and quadrupole couplings", "method": {"name": "r²SCAN", "program": "dft", "known_error": "In our tests on 74 crystals, 83 quadrupole couplings of various elements lay typically 10% from the measured ones, and within 25% four times in five, though small ones can be far off."}, "notes": ["The gradients are for atoms at rest. Vzz is the tensor's principal value of largest size. A coupling is the size of eQVzz/h, for the isotope's tabulated quadrupole moment Q (Stone, IAEA, INDC(NDS)-0833, 2021). A site's number counts its element's sites in the structure's order.", "Spin–orbit coupling is left out, which can move the gradients at and beside Hf. In our tests it moved some heavy elements' by next to nothing, and Bi's in Bi₂Se₃ by over half."], "caution": "Some of these results are doubtful; see the notes after them.", "values": {"sites": {"Hf": {"Vzz_1e21_V_per_m2": 6.56, "asymmetry": 0.0, "isotope": "177Hf", "quadrupole_coupling_size_MHz": 534, "highest_NQR_line_MHz": 114}, "Zr": {"Vzz_1e21_V_per_m2": 1.41, "asymmetry": 0.37, "isotope": "91Zr", "quadrupole_coupling_size_MHz": 6.01, "highest_NQR_line_MHz": 1.76}, "N1": {"Vzz_1e21_V_per_m2": 0.39, "asymmetry": 0.0, "Vzz_axis": "along c (towards a neighbouring Hf)", "isotope": "14N", "quadrupole_coupling_size_MHz": 0.192, "highest_NQR_line_MHz": 0.144}, "N2": {"Vzz_1e21_V_per_m2": -0.15, "asymmetry": 0.6, "Vzz_axis": "along c (towards a neighbouring Zr)", "isotope": "14N", "quadrupole_coupling_size_MHz": 0.074, "highest_NQR_line_MHz": 0.067}}}, "structure": {"cell": {"a": 7.237, "c": 4.569}, "sites": [["Hf", "2a", 0, 0, 0], ["Zr", "8h", 0.2002, 0.4019, 0], ["N", "2b", 0, 0, 0.5], ["N", "8h", 0.0984, 0.7056, 0]], "relaxed_in": "r²SCAN", "starting_structure": "a calculated one from the Alexandria database"}, "ground_state": {"method": "r²SCAN", "program": "dft", "energy_above_hull_meV_per_atom": 30, "magnetic_order": "none"}, "notes_on_the_results": {"notes": ["At N2, a coarser mesh of k-points changes the gradient by 18%.", "By Löwdin's projections, N1's p orbital along the axis of Vzz holds 1.43 electrons, and the two across it 1.42 each on average; N2's p orbital along the axis of Vzz holds 1.42 electrons, and the two across it 1.42 each on average. These counts move charge from anions to cations, so they compare only between sites with like neighbours, and to about 0.03 electron. In our tests an imbalance of under 0.2 electron followed the gradient poorly.", "At Hf and Zr, a coarser mesh of k-points may change the gradient by up to a quarter, or by 0.04 × 10²¹ V/m² where it is small."]}, "run_times": {"this_property": ["r²SCAN single point with electric field gradients, 2 runs (10 atoms): 9 s (2,048 k-points) and 14 s (4,000 k-points) on 16 vCPUs (AMD EPYC).", "r²SCAN single point (10 atoms, 768 k-points): 25 s on 4 vCPUs (AMD EPYC).", "Together these used 7.8 vCPU-minutes."]}}